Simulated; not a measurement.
{"formula": "K3DySc2Te6", "space_group": "C2/m", "property": "band gap", "method": {"name": "HSE06, without phonons or spin–orbit coupling, but for the values that name the coupling", "program": "our DFT code", "known_error": "In our tests on six semiconductors with 4f electrons in the core, HSE06's gap was narrower than the measured one, mostly an edge of absorption, by 0.35 eV on average and by up to 0.6."}, "notes": ["Real 4f levels can lie within the gap, and absorb light below it.", "Coordinates of k are in the reciprocal axes of the conventional cell.", "The remaining notes are on the crystal's structure and ground state.", "Dy is calculated as trivalent, with its 4f electrons held in the core, so their moment and levels are left out. Its PAW file is pslibrary's, regenerated with an added f projector that was set by agreement with VASP.", "The ground state's values with spin–orbit coupling are our DFT code's without it, plus the changes that VASP finds in r²SCAN, since our DFT code can't add it with our PAW files that hold 4f electrons in the core."], "caution": "The crystal's structure or ground state is in some doubt; see the notes after the results.", "structure": {"cell": {"a": 7.513, "b": 13.012, "c": 8.458, "beta": 107.25}, "sites": [["K", "2a", 0, 0, 0], ["K", "4g", 0, 0.337, 0], ["Dy", "2d", 0, 0.5, 0.5], ["Sc", "4h", 0, 0.1672, 0.5], ["Te", "4i", 0.2235, 0, 0.7031], ["Te", "8j", 0.2404, 0.328, 0.7046]], "relaxed_in": "r²SCAN+rVV10", "starting_structure": "a calculated one from the Alexandria database"}, "values": {"band_gap_eV": 1.67, "gap_type": "indirect", "valence_top_at": "Γ", "conduction_bottom_at": "zone-boundary point k = (0, 1, 0)", "least_direct_gap_eV": 2.41, "least_direct_gap_at": "Γ", "band_gap_with_spin_orbit_eV": 1.38, "least_direct_gap_with_spin_orbit_eV": 2.12}, "ground_state": {"method": "r²SCAN+rVV10", "program": "our DFT code", "energy_above_hull_meV_per_atom": 5, "band_gap_eV": 1.22, "band_gap_with_spin_orbit_eV": 0.93, "magnetic_order_without_4f_moments": "none"}, "notes_on_the_results": {"notes": ["The gap with spin–orbit coupling is HSE06's, less the 0.29 eV that the coupling takes from the gap in VASP's r²SCAN on this structure. That is only an estimate, and may be too wide, since VASP's band edges weren't searched for. The least direct gap with it is estimated in the same way. The coupling can't be added in our DFT code, since our PAW files with 4f electrons in the core are only scalar-relativistic.", "The remaining notes are on the crystal's structure and ground state.", "The ground state's band edges weren't searched for again with spin–orbit coupling, so its gap with that may be too wide."]}, "run_times": {"this_property": ["Our DFT code, HSE06 single point with band energies (12 atoms, 36 k-points, bands at 5 k-points): 8.0 min on 16 vCPUs (Intel Xeon)."]}}